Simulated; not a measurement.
{"film": "amorphous In–Hf oxide (In:Hf = 5:1)", "defect": "one added H", "series": "Added H atoms in amorphous In–Hf oxide (In:Hf = 5:1), from site to site", "method": "Plane-wave PAW DFT in our DFT code, at the one k-point (¼, ¼, ¼) and at the film's own fixed lattice. r²SCAN found the structures, with the middle of a smooth cutoff at 330 eV in the searches and then at 540 eV. HSE06, DD-PBE0 and HISS are single points at those structures, at 510 eV. DD-PBE0 has 1/ε∞ = 0.243 of exact exchange, by the film's calculated ε∞, and HISS is a double range-separated hybrid. An even number of electrons was relaxed without spin, and then tested for a lower magnetic state in r²SCAN, but in the hybrids only at saddles with a narrow gap. \"HSE06, relaxed\" is no single point, but has each structure converged again in HSE06. At each charge DFT relaxed starting structures about the site, and for a full shell that stayed there a learned potential proposed more. The lowest form at the site was taken, which needn't be the lowest in the cell. Where hops were searched, it then settled, step by step, into any lower minimum that it reaches with its electrons kept, either over less than 0.2 eV or, if that minimum is no hop away, by a way no higher than its lowest hop. Values are for the settled form unless they say otherwise. H was searched throughout one sphere, of radius 3.5 Å about an O, so its forms lie at different places. At +1 it's a hydroxyl. At −1 it was searched as H⁻ on metal, and separately as a hydroxyl beside two electrons that metals trap within 4.2 Å of the H, and a level takes the lower of those in each method unless it says otherwise. That second search mostly began by drawing two metals together as the O between them made way, or by making room for a lone pair on any Sn, Sb or Ge. It had no learned potential, hops or settling, so how fast its form arises is unknown, and charge 0 wasn't started from it. A formation energy has the Fermi level at the conduction edge, counts O from ½O₂ and H from ½H₂ at rest, and has Kumagai and Oba's correction for a charge's images. A level (q/q′) is the Fermi level at which those charges tie. Levels are counted from the same method's conduction edge in the perfect cell, with its atoms at rest, so a negative one is in the gap and a positive one in the band. That edge is at Γ, from a 2×2×2 mesh. Electrons that spread over more than a quarter of the atoms are the band's, and give no value. Atoms' shares and charges, lengths and harmonic wavenumbers are r²SCAN's. A free energy adds the ideal gas and three modes for each atom that comes or goes, and no other change in the film's vibrations or edges. To see whether the glass itself had relaxed, each full shell's form was undone, with any missing O put back in the best of up to 25 holes. A form one hop away wasn't, and may include such a gain. It's the end of one of the lowest few hops, and others may end lower. A metal counts as bonded to O and to H within 2.65 and 2.45 Å for In and 2.75 and 2.45 Å for Hf. A bond to O is broken or made if it passes that by 0.15 Å on both sides. Coordinates are in Å from the O, the vacant site, the H or the middle of two H.", "film's_making": "The film is modelled by 6 cubic and periodic cells of 155 atoms, with no surface and no hydrogen of their own. They're fully oxidised (In at +3, Hf at +4), so no cation dopes them, and they have no carriers. A learned potential cooled each from a melt, at 30 K/ps from 1,900 to 700 K, at no pressure. Its cations began mixed at random, and cells so small can't show whether they would separate. 5 more of this film's cells were dropped for beginning to crystallise. r²SCAN relaxed the cells to zero pressure, though a cube keeps a shear stress, mostly of 1 to 2 GPa, and aged them: it put a vacancy (neutral, and +2) or a proton at each O, or a hydride beside each metal atom, relaxed, undid that and relaxed again, and kept forms that were over 0.04 eV lower with no O–O or metal–metal bond. A wider search can still find lower ones. A sputtered or ALD film isn't made so, and its structure may differ.", "known_errors": "A random sample of defects was repeated, across some tens of amorphous oxides of In or Sn with various other cations. At the same structures, 34 r²SCAN levels differed in VASP by 0.03 eV, and 70 formation energies by 0.05 (root mean squares; 2 and 4% of the gap). From each method's conduction edge, 136 levels lay on average 0.53 eV higher in r²SCAN than in the RPA with G₀W₀'s edge, and 0.38 higher in HSE06 (20 and 14% of G₀W₀'s gap). DD-PBE0's and HISS's differed from the RPA's by 2 and 4% of it (root mean squares), though their gaps are 19 and 23% wider. None of those was a one-electron level, or that of a hydroxyl's own search. At 16 sites in ten oxides with other cations than In, Ga and Zn, about 50% more starts were added to r²SCAN's search for a hydroxyl at −1. Fourteen kept their energy within 0.05 eV. One came out 0.09 eV higher, and one 0.74 lower, which lowers its level by about a third of r²SCAN's gap. The following tests are of the same methods in amorphous In–Ga–Zn oxides. At 34 sites r²SCAN's search was repeated with twice the effort and another seed. Of their 60 forms, 49 kept their energy within 0.05 eV. Seven came out lower, by up to 0.4 eV (about 30% of r²SCAN's gap), and four higher, by up to 0.75. Forms in five compositions were relaxed again in cells eight times as large, in r²SCAN at the lower cutoff and with no new search. Some bare vacancies then gave their electrons to the band, and fell by 0.4 to 1.5 eV (30% of r²SCAN's gap or more), so the small cell can hold forms that a film wouldn't. They were all three neutral ones whose filled level lay within 0.3 eV of the conduction edge, three of 13 from there to 0.7, and seven of nine at +1 within 0.6, but none of 13 deeper forms. With electrons kept at the defect, 39 levels moved by 0.05 eV (root mean square; 4% of that gap), and 81 formation energies by 0.06, but 20 others, in which more than five atoms move over 0.5 Å, by 0.18 (15%). Those tests were made before the hydroxyl was searched at −1. With about twice the starts its energy stayed within 0.05 eV at 17 of 24 sites, fell at six, by up to 0.3 eV (about 25% of r²SCAN's gap), and rose at one, by 0.4. A site then also starts from the whole cell's other minima, which lowered about one in eight, by a median of 0.3 eV and up to 1.2. Others may be missed by as much. In cells eight times as large, 20 forms with two electrons trapped beside one H were relaxed again too. Five of the nine whose filled level lay over r²SCAN's conduction edge or within 0.3 eV of it gave them to the band, but none of 11 deeper ones. With their electrons kept, their levels moved by 0.05 eV (root mean square; 3% of r²SCAN's gap). With the hydroxyl, 13 r²SCAN levels differed in VASP by 0.02 eV (2% of the gap), and 11 lay on average 0.57 eV over the RPA's, HSE06's 0.36 over, DD-PBE0's 0.04 under and HISS's 0.06 over (19, 12, 1 and 2% of G₀W₀'s gap). The correction for images puts its whole charge at the H, which by a model of two point charges lowers its level by about 0.02 eV.", "lab_check": "Nothing that this method gives for defects in this film has been checked against measurements. Against six measured amorphous oxides with Sn or Mg, HSE06's gaps were on average 31% too narrow, and HISS's and DD-PBE0's 12 and 15% off (root mean squares). What follows is of the same method in oxides of In, Ga and Zn alone. We found no measured thermodynamic level or formation energy of this defect in an amorphous film, so those and their trends with composition are unchecked. r²SCAN and HSE06 make H a shallow donor in crystalline ZnO, In₂O₃ and β-Ga₂O₃, as H or muonium is observed to be, while DD-PBE0 and HISS put its (+1/−1) level 0.3 eV under β-Ga₂O₃'s conduction edge. In dense amorphous InGaZnO₄ each method makes the lowest H⁺ stabler than the lowest H⁻ up to the conduction edge, in all eight cells, and in HSE06 no neutral atom was stable at any of 58 sites, as measured carriers and muons imply. A hydroxyl beside two trapped electrons, which was searched after that check, is stabler than the cell's lowest H⁺ at the edge in one of them in DD-PBE0 and HISS, and in none in r²SCAN or HSE06. With no bar set, H⁻'s filled level there (at the 50 or so sites where it stood out from the valence band) was on average 27% shallower in HSE06 than a measured state that grows with H but may be OH's, and 3 to 6% deeper in HISS and DD-PBE0. Five of hydrogen's harmonic wavenumbers in crystalline ZnO and In₂O₃ were 5.3% from measured ones in r²SCAN (root mean square, with the stretches' anharmonicity taken out), which just misses our bar of 5%. HSE06's gap of amorphous InGaZnO₄ is 21% under measured ones, and DD-PBE0's and HISS's are 8 to 9% over.", "cell": {"atoms": "In50 Hf10 O95", "side_Å": 12.74, "film's_density_g/cm³": 7.47}, "site": "cell 4, site 113, an O that was chosen at random, apart from its cell's others", "cell's_gap_eV": {"r²SCAN": 1.6, "HSE06": 2.51, "DD-PBE0": 3.15, "HISS": 3.37, "HSE06, relaxed": 2.57}, "calculated_static_permittivity_in_the_correction": 18.2, "charges": [{"charge": "+1", "starting_structures": "58, of which 13 went to another place or bonding", "hydrogen_is": "a hydroxyl", "hydrogen": [{"nearest_O_Å": 1.046, "next_O_Å": 1.42, "between_those_O_Å": 2.47, "nearest_O's_metals": "Hf at 2.17 Å (6 O), In at 2.20 Å (6 O), In at 2.26 Å (6 O)", "Bader_charge_e": 0.63}], "from_the_chosen_site_Å": 3.36, "film's_change": {"furthest_move": "In by 0.43 Å", "bonds_made": "1 In–O"}, "atoms_within_3.5_Å_xyz": "H 0.00 0.00 0.00; O 0.27 -0.07 -1.01; O -0.34 0.03 1.38; In 0.96 1.70 1.56; Hf -1.53 -0.29 -2.20; In 1.37 -2.03 -1.16; O -2.60 -0.90 -0.52; O 2.55 1.17 0.21; O 2.05 -1.72 0.95; In -2.41 -0.28 1.50; In 1.87 1.16 -1.89; In 0.47 -1.59 2.49; O 0.17 3.03 -0.17; O -0.55 -2.34 -2.22; O -1.98 1.65 -2.17; O -2.69 1.78 1.02; O 2.05 0.32 2.78", "H's_wavenumbers_cm⁻¹": [2189, 1263, 1170], "formation_energy_eV": {"r²SCAN": -1.03, "HSE06": -0.9, "DD-PBE0": -0.61, "HISS": -0.57, "HSE06, relaxed": -0.86}, "of_which_the_images'_correction_in_r²SCAN_eV": 0.09, "to_add_for_a_free_energy_eV": {"for its H, against 0.05 bar of H₂": {"100 °C": 0.41, "250 °C": 0.53}}}, {"charge": "0", "searched_without": "any start from the hydroxyl beside trapped electrons, which with one electron may be a form too, and the lowest", "starting_structures": "2, of which 1 gave electrons to the conduction band", "hydrogen_is": "H on metal", "hydrogen": [{"nearest_O_Å": 1.885, "its_metals": "In at 2.10 Å (6 O)", "Bader_charge_e": -0.06}], "from_the_chosen_site_Å": 3.36, "film's_change": {"furthest_move": "O by 0.14 Å"}, "formation_energy_eV": {"r²SCAN": 2.34, "HSE06": 2.52, "DD-PBE0": 2.51, "HISS": 2.63}}, {"charge": "−1", "searched_as": "H⁻ on metal", "starting_structures": "45, of which 10 went to another place or bonding and 9 gave electrons to the conduction band", "hydrogen_is": "H on metal", "hydrogen": [{"nearest_O_Å": 2.435, "its_metals": "In at 1.82 Å (5 O), In at 2.04 Å (5 O)", "Bader_charge_e": -0.47}], "from_the_chosen_site_Å": 4.65, "film's_change": {"furthest_move": "O by 1.14 Å", "move_over_0.5_Å": "6 O and 1 In", "bonds_broken": "5 In–O and 1 Hf–O", "bonds_made": "6 In–O"}, "atoms_within_3.5_Å_xyz": "H 0.00 0.00 0.00; In 0.49 1.71 -0.37; In 0.55 -1.76 0.87; O -1.53 -1.87 0.32; O 0.90 -1.96 -1.18; O -1.42 2.05 0.74; Hf -2.58 0.22 0.43; O 1.00 1.71 1.74; O -2.05 -0.15 -1.66; O -1.61 0.08 2.27; O 2.27 1.07 -1.29; O 2.64 -0.86 1.28; In -1.08 -2.09 -2.02; O -0.82 2.67 -1.85; In 2.18 -0.72 -2.46; O 0.29 -0.38 -3.40; O 0.69 -1.62 2.96", "H's_wavenumbers_cm⁻¹": [1646, 786, 678], "highest_filled_Kohn–Sham_level_with_over_8%_on_H,_where_near_or_over_the_valence_edge_eV": {"r²SCAN": -1.33, "HSE06": -2.17, "DD-PBE0": -2.8, "HISS": -2.98, "HSE06, relaxed": -2.21}, "formation_energy_eV": {"r²SCAN": 1.39, "HSE06": 1.23, "DD-PBE0": 0.93, "HISS": 0.81, "HSE06, relaxed": 1.19}, "of_which_the_images'_correction_in_r²SCAN_eV": 0.08}, {"charge": "−1", "searched_as": "a hydroxyl beside two trapped electrons", "starting_structures": "84, of which 49 gave electrons to the conduction band, 10 went to another place or bonding and 5 trapped their charge elsewhere in the film", "hydrogen_is": "a hydroxyl", "hydrogen": [{"nearest_O_Å": 0.982, "next_O_Å": 1.95, "between_those_O_Å": 2.75, "nearest_O's_metals": "In at 2.29 Å (5 O), In at 2.32 Å (6 O), In at 2.33 Å (6 O)", "Bader_charge_e": 0.59}], "trapped_electrons": {"of_the_highest_filled_level": "In with 3 O has 22% (and gains 0.68 e), In with 4 O has 14% (and gains 0.37 e)", "closest_of_those_metals": "In–In at 2.66 Å, against 3.22 in the perfect film"}, "from_the_chosen_site_Å": 2.7, "film's_change": {"furthest_move": "O by 1.55 Å", "move_over_0.5_Å": "3 O and 2 In", "bonds_broken": "5 In–O", "bonds_made": "3 In–O"}, "atoms_within_3.5_Å_xyz": "H 0.00 0.00 0.00; O 0.39 0.87 0.22; O 0.64 -1.72 -0.66; O -1.65 -0.07 -1.73; In 1.30 -0.16 2.05; In -0.41 1.63 -1.83; O -2.33 0.08 1.43; O -0.06 -1.69 2.15; In 2.25 -0.62 -1.47; In -1.09 2.11 1.51; Hf -1.10 -2.02 -1.71; O -1.85 2.37 -0.36; O 2.91 -0.56 0.70; O 1.08 0.52 -2.94; O 0.16 1.39 2.99; In -3.27 0.52 -0.50; O -2.24 -2.61 -0.07; In -2.06 -1.99 1.95", "H's_wavenumbers_cm⁻¹": [3444, 1086, 629], "trapped_electrons'_Kohn–Sham_level_eV": {"r²SCAN": -0.64, "HSE06": -1.23, "DD-PBE0": -1.86, "HISS": -1.77, "HSE06, relaxed": -1.34}, "formation_energy_eV": {"r²SCAN": 0.15, "HSE06": 0.03, "DD-PBE0": -0.27, "HISS": -0.12, "HSE06, relaxed": 0.0}, "of_which_the_images'_correction_in_r²SCAN_eV": 0.05, "to_add_for_a_free_energy_eV": {"for its H, against 0.05 bar of H₂": {"100 °C": 0.44}}, "relaxed_at_+1,_in_r²SCAN_at_the_lower_cutoff": {"over_the_form_given_at_+1_eV": 1.03, "film's_furthest_atom_from_its_first_place_Å": 0.68}}], "level_(+1/−1)_from_the_conduction_edge_eV": {"r²SCAN": 0.59, "HSE06": 0.47, "DD-PBE0": 0.17, "HISS": 0.22, "HSE06, relaxed": 0.43}, "that_level_with_each_form_at_−1_eV": {"searched as H⁻ on metal": {"r²SCAN": 1.21, "HSE06": 1.06, "DD-PBE0": 0.77, "HISS": 0.69, "HSE06, relaxed": 1.02}, "searched as a hydroxyl beside two trapped electrons": {"r²SCAN": 0.59, "HSE06": 0.47, "DD-PBE0": 0.17, "HISS": 0.22, "HSE06, relaxed": 0.43}}, "stable_charge_at_the_conduction_edge,_before_any_hop": {"r²SCAN": "+1", "HSE06": "+1", "DD-PBE0": "+1", "HISS": "+1", "HSE06, relaxed": "+1"}, "those_methods_agree_on_it": true, "notes": ["At charge 0, in relaxed HSE06, the electrons lie in the conduction band, so there is no value.", "At charge 0, the program warns of gap_may_close in relaxed HSE06.", "At charge 0, relaxing in HSE06 led to another structure, with a move of 1.4 Å, so that has no value.", "In the first form at −1, it settled outside the places or the bonding that were searched, and the values are for where it went.", "In the first form at −1, the film doesn't go back once the defect is undone, but in r²SCAN stays 0.07 eV over where it began.", "In the second form at −1, the film doesn't go back once the defect is undone, but in r²SCAN stays 0.36 eV over where it began."], "note_on_the_runs": "A run of rough relaxations has up to four, with the time of all and the steps of the longest.", "run_times": ["rough r²SCAN relaxations of a search, in our DFT code, 57 runs (155 to 156 atoms): 60 to 3,259 s each on 4 vCPUs (AMD EPYC, Intel Xeon).", "relaxations with a learned potential, and not DFT, 2 runs (156 atoms): 6 to 7 s each on one shared H100.", "r²SCAN relaxation and single point, in our DFT code, 7 runs (155 to 156 atoms): 196 to 547 s each on 8 vCPUs (AMD EPYC, Intel Xeon).", "single points in HSE06, DD-PBE0, HISS, with the search for lower states, in our DFT code, 5 runs (155 to 156 atoms): 45 to 85 s each on one H100.", "HSE06 relaxation and single point, in our DFT code, 5 runs (155 to 156 atoms): 23 to 78 s each on one H100.", "r²SCAN force constants by finite differences, in our DFT code, 3 runs (156 atoms): 238 to 638 s each on 8 vCPUs (Intel Xeon).", "the molecule H₂ in each method, in our DFT code (2 atoms): 69 s on one H200.", "single points in r²SCAN, HSE06, DD-PBE0, HISS, with the search for lower states, in our DFT code (155 atoms): 185 s on one H100.", "single points in HSE06, with the search for lower states, in our DFT code (155 atoms): 44 s on one H100."]}